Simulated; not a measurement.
{"formula": "Ca4As2Te", "space_group": "Fd-3m", "property": "phonon spectrum", "method": {"name": "harmonic phonons by finite displacements in r²SCAN+rVV10", "program": "The DFT code for the forces and phonopy 4.13 for the interpolation, with our own scripts for the force constants and sums", "known_error": "In our tests of r²SCAN on insulators without moments, the highest optical frequency at Γ, without any longitudinal shift, was typically 1.3% from the measured one (91 crystals) and the entropy at 298 K 1.2% (62), with nine in ten within about 6 and 4%, but one soft polar mode was 30% too low."}, "notes": ["The force constants are from frozen waves at 3 distinct wavevectors, on a superlattice that is at least 17 Å across.", "The LO–TO splitting is from Born charges and ε∞ found by perturbation theory with r²SCAN.", "The sums over the modes are given whether or not the crystal survives to each temperature, and leave out anharmonicity and thermal expansion.", "An instability between the calculated wavevectors could be missed, as could a weak one to a uniform strain.", "The Debye temperature is that of a Debye spectrum with the same mean frequency, and can lie far from the usual one, which rests on the sound waves.", "The dispersion's lines are in the reciprocal axes of the conventional cell, and run from Γ up to the wave that doubles the primitive cell. A point with * is interpolated, which is least sure for the lowest branches, and can make a real mode imaginary. At ζ = 0 the longitudinal modes have their shift for that direction.", "The values leave out spin–orbit coupling.", "The remaining notes are on the crystal's structure and ground state.", "The gap in r²SCAN+rVV10 is typically 20 to 30% too narrow, by our tests."], "caution": "The crystal's structure or ground state is in some doubt; see the notes after the results.", "structure": {"origin_choice": 2, "cell": {"a": 12.483}, "sites": [["Ca", "32e", 0.2323, 0.2323, 0.2323], ["As", "16c", 0, 0, 0], ["Te", "8b", 0.375, 0.375, 0.375]], "relaxed_in": "r²SCAN+rVV10", "starting_structure": "a calculated one from the Alexandria database"}, "values": {"has_imaginary_modes": false, "highest_frequency_cm-1": 262, "optical_frequencies_at_gamma_cm-1": [59, 59, 59, 65, 65, 65, 70, 70, 70, 117, 117, 139, 139, 139, 142, 142, 142, 154, 154, 172, 182, 182, 182, 187, 187, 187, 191, 191, 199, 199, 199, 218, 218, 218, 222, 222, 222, 243, 262], "frequencies_at_zone_boundary_cm-1": {"L": [29, 29, 46, 46, 52, 63, 69, 69, 77, 98, 100, 100, 100, 100, 115, 128, 128, 148, 148, 148, 156, 166, 166, 172, 172, 180, 188, 188, 191, 197, 197, 200, 200, 217, 217, 217, 217, 219, 227, 241, 251, 254], "X": [33, 33, 44, 44, 71, 71, 73, 73, 95, 95, 97, 97, 102, 102, 109, 109, 136, 136, 148, 148, 160, 160, 170, 170, 176, 176, 187, 187, 192, 192, 206, 206, 211, 211, 217, 217, 223, 223, 234, 234, 241, 241]}, "dispersion_cm-1": {"(ζ, 0, 0)": {"ζ = 0": [0, 0, 0, 59, 59, 59, 65, 65, 67, 70, 70, 70, 117, 117, 139, 139, 139, 142, 142, 142, 154, 154, 172, 182, 182, 182, 187, 187, 187, 191, 191, 199, 199, 217, 218, 218, 222, 222, 222, 243, 252, 262], "ζ = 1/2*": [26, 26, 49, 49, 49, 64, 72, 72, 72, 79, 79, 79, 112, 115, 126, 126, 132, 145, 151, 152, 152, 161, 163, 177, 177, 184, 184, 189, 190, 190, 198, 202, 202, 214, 214, 221, 221, 222, 226, 244, 244, 254], "ζ = 1": [33, 33, 44, 44, 71, 71, 73, 73, 95, 95, 97, 97, 102, 102, 109, 109, 136, 136, 148, 148, 160, 160, 170, 170, 176, 176, 187, 187, 192, 192, 206, 206, 211, 211, 217, 217, 223, 223, 234, 234, 241, 241]}, "(ζ, ζ, 0)": {"ζ = 0": [0, 0, 0, 59, 59, 59, 65, 65, 67, 70, 70, 70, 117, 117, 139, 139, 139, 142, 142, 142, 154, 154, 172, 182, 182, 182, 187, 187, 187, 191, 191, 199, 199, 217, 218, 218, 222, 222, 222, 243, 252, 262], "ζ = 1/2*": [27, 39, 48, 53, 60, 64, 66, 74, 75, 79, 82, 99, 101, 116, 123, 124, 126, 148, 148, 150, 156, 160, 166, 170, 177, 181, 185, 187, 193, 197, 197, 200, 205, 209, 216, 217, 220, 225, 229, 243, 246, 250], "ζ = 1": [33, 33, 44, 44, 71, 71, 73, 73, 95, 95, 97, 97, 102, 102, 109, 109, 136, 136, 148, 148, 160, 160, 170, 170, 176, 176, 187, 187, 192, 192, 206, 206, 211, 211, 217, 217, 223, 223, 234, 234, 241, 241]}, "(ζ, ζ, ζ)": {"ζ = 0": [0, 0, 0, 59, 59, 59, 65, 65, 67, 70, 70, 70, 117, 117, 139, 139, 139, 142, 142, 142, 154, 154, 172, 182, 182, 182, 187, 187, 187, 191, 191, 199, 199, 217, 218, 218, 222, 222, 222, 243, 252, 262], "ζ = 1/4*": [18, 18, 47, 55, 55, 56, 68, 69, 69, 76, 76, 81, 115, 115, 131, 131, 131, 145, 148, 148, 157, 157, 165, 178, 178, 181, 188, 188, 189, 193, 193, 200, 200, 216, 217, 217, 221, 221, 225, 245, 251, 257], "ζ = 1/2": [29, 29, 46, 46, 52, 63, 69, 69, 77, 98, 100, 100, 100, 100, 115, 128, 128, 148, 148, 148, 156, 166, 166, 172, 172, 180, 188, 188, 191, 197, 197, 200, 200, 217, 217, 217, 217, 219, 227, 241, 251, 254]}}, "density_of_states": {"bin_width_cm-1": 20, "percent_of_modes": [0, 4, 7, 12, 6, 7, 5, 10, 9, 14, 13, 8, 6, 0]}, "mean_frequency_cm-1": 148, "mean_frequency_by_element_cm-1": {"Ca": 171, "As": 137, "Te": 79}, "debye_temperature_of_the_mean_frequency_K": 285, "widest_gap_cm-1": 0, "zero_point_energy_meV_per_atom": 27.6, "vibrational_free_energy_meV_per_atom": {"50 K": 27, "100 K": 22, "200 K": -1, "298 K": -34, "600 K": -180, "1000 K": -433}, "vibrational_entropy_J_per_K_mol_atoms": {"50 K": 5.2, "100 K": 14.0, "200 K": 27.9, "298 K": 37.2, "600 K": 54.2, "1000 K": 66.8}, "isochoric_heat_capacity_J_per_K_mol_atoms": {"50 K": 8.6, "100 K": 17.0, "200 K": 22.4, "298 K": 23.7, "600 K": 24.6, "1000 K": 24.8}, "isochoric_specific_heat_at_298_K_J_per_g_K": 0.38, "mean_on_site_force_constant_N_per_m": {"Ca": 77, "As": 100, "Te": 61}, "rms_displacement_along_one_axis_at_298_K_Å": {"Ca": 0.131, "As": 0.126, "Te": 0.139}, "rms_displacement_along_one_axis_at_0_K_Å": {"Ca": 0.056, "As": 0.047, "Te": 0.046}}, "ground_state": {"method": "r²SCAN+rVV10", "program": "dft", "energy_above_hull_meV_per_atom": 107, "magnetic_order": "none"}, "notes_on_the_results": {"notes": ["The optical frequencies at Γ are without the shift of the longitudinal modes, which takes none above the highest.", "The zone's boundary is listed only where a wave doubles the cell. The softest mode there has 38% of its kinetic energy on Ca, 36% on As and 26% on Te, and moves the atoms mostly across the wavevector.", "The spectrum has no gap wider than 6 cm⁻¹.", "The remaining notes are on the crystal's structure and ground state.", "The crystal lies 107 meV per atom above another structure of this formula, one from our own calculations in space group I-42d."]}, "run_times": {"this_property": ["r²SCAN+rVV10 single point (14 atoms, 4×4×4 k-mesh): 26 s on 4 vCPUs (Intel Xeon).", "r²SCAN+rVV10 single point, 14 runs: from 8 s (14 atoms, 4×4×4 k-mesh) to 77 s (28 atoms, 32 k-points) on 16 vCPUs, summing to 8.6 min.", "r²SCAN DFPT permittivity and Born charges with their ground state (14 atoms, 3×3×3 k-mesh, further k-points of its own for the field's response): 16 s on 16 vCPUs (Intel Xeon).", "phonopy, phonon spectrum and thermal properties from given force constants (14 atoms): 2 s on 4 vCPUs (AMD EPYC).", "phonopy, phonon density of states from given force constants (14 atoms): 2 s on 4 vCPUs (AMD EPYC).", "phonopy, phonon dispersion from given force constants (14 atoms): 1 s on 4 vCPUs (AMD EPYC).", "Together these used 2.4 vCPU-hours."]}}